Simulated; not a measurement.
{"formula": "RhIn2", "space_group": "P4/mmm", "property": "surface energy and work function", "of": {"face": "(1 1 0)", "termination": "half a plane of In, with Rh at 1.62 Å beneath it as cut"}, "method": {"name": "r²SCAN on a slab", "program": "dft", "known_error": "In our r²SCAN tests, work functions were 0.2 eV too low on average and up to 0.7 (37 faces of 16 crystals), and five elements' mean surface energies within 21% of measurement; compounds' are untested."}, "notes": ["The surface stress is rough: in our test on one face of a metal, it went from 0.8 to 1.9 N/m with the mesh and the thickness.", "The cut leaves half of one plane on each side, and a face that ends in a whole plane can have very different values.", "The cut breaks 20.5 In–In (3.24 Å) and 20.5 Rh–In (2.74 Å) bonds per nm², for the two new faces together.", "The slab is bare and stoichiometric. A learned potential (PET-OMat) chose its cut and starting positions, from which r²SCAN relaxed it. A reconstruction may have been missed, and no other thickness was tried."], "caution": "Some of these results are doubtful; see the notes after them.", "structure": {"cell": {"a": 4.588, "c": 3.008}, "sites": [["Rh", "1a", 0, 0, 0], ["In", "2e", 0, 0.5, 0.5]], "relaxed_in": "r²SCAN", "starting_structure": "a calculated one, made by putting other elements into a structure from the Materials Project or the Crystallography Open Database and relaxing it with the learned potential PET-OMat", "slab": {"atoms": 15, "thickness_A": 16.2, "surface_cell": {"a": 3.01, "b": 6.49, "gamma": 90.0}}}, "values": {"surface_energy_J_per_m2": 1.1, "work_function_eV": 3.91, "tensile_surface_stress_averaged_over_directions_N_per_m": -0.2, "outer_atoms_move_out_from_slab_middle_A": {"In": 0.36}}, "ground_state": {"method": "r²SCAN", "program": "dft", "energy_above_hull_meV_per_atom": 17, "magnetic_order": "none"}, "notes_on_the_results": {"notes": ["Relaxing moves In atoms by up to 1.5 Å, so the values are of a face that has rearranged, and may no longer end as it was cut.", "Another cut of this face gives 1.2 J/m², as the mean of its two sides.", "The remaining notes are on the crystal's structure and ground state.", "The crystal's relaxation began in space group I4/mcm with 6 atoms in the primitive cell, and ended within 0.03 Å of the higher symmetry of space group P4/mmm."]}, "run_times": {"this_property": ["The learned potential PET-OMat, first guess at the structure, which DFT may not use (3 atoms): 6 s on 4 vCPUs (Intel Xeon).", "The learned potential PET-OMat, screening and relaxations of candidate slabs, 3 runs (at most 112 atoms): from 44 s (1 face) to 2.0 min (13 faces) on 16 vCPUs, summing to 3.5 min.", "r²SCAN relaxation in a fixed cell, 5 runs (cell with vacuum): from 14 s (15 atoms, 72 k-points, 4 steps) to 53 s (18 atoms, 48 k-points, 4 steps) on 16 vCPUs, summing to 2.5 min.", "r²SCAN single point, 5 runs (cell with vacuum): from 14 s (18 atoms, 100 k-points) to 60 s (15 atoms, 162 k-points) on 16 vCPUs, summing to 3.0 min.", "r²SCAN single point, 4 runs: from 31 s (3 atoms, 3,000 k-points) to 35 s (6 atoms, 1,620 k-points) on 4 vCPUs (Intel Xeon), summing to 2.2 min.", "Together these used 2.6 vCPU-hours.", "These runs were for 5 cuts of its faces together."]}}